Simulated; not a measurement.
{"reaction": "InMe2(NSi2H6) → InMe2 + NSi2H6", "what": "Loss of NSi2H6 from (disilylamido)dimethylindium as a radical, in the gas", "ligands": {"Me": "methyl", "NSi2H6": "disilylamido"}, "about": "Each species is calculated as one uncharged molecule in vacuum, in its lowest form found, whatever its form in a real solid, liquid or vapour. Molecules are chosen to fill series, and some have never been made.", "series": ["Loss of NSi2H6 from MMe2(NSi2H6) as a radical, in the gas", "Loss of X from InMe2X as a radical, in the gas"], "method": {"program": "The DFT code, in Gaussian basis sets, with all electrons and scalar relativity (X2C).", "structures": "Shapes, conformers and spins were searched with the learned potential OrbMol-v2. The lowest few of each spin were then relaxed in PBE0-D3(BJ), which also gave the harmonic vibrations. That used x2c-TZVPPall on C and H, and the energies' basis on other atoms.", "energies": "Single points on those structures, each with a search for lower electronic states, in x2c-TZVPPall (quadruple zeta from K on) with added diffuse functions, and with no counterpoise correction. Open shells are unrestricted, and so is a singlet where that lowers it. Each species has the spin that is lowest in ωB97M-V, which is the main method. ωB97M(2) is a double hybrid.", "CCSD(T)": "On restricted Hartree–Fock orbitals, in x2c-TZVPPall, plus MP2's change on going to x2c-QZVPPall with added diffuse functions. Hf to Hg instead have cc-pwCVTZ-PP and cc-pwCVQZ-PP, with core potentials. The valence is correlated, with any shells just under it, and the rest is frozen. It isn't extrapolated to a complete basis.", "thermal_terms": "An ideal gas at 1 bar, of rigid rotors with PBE0-D3(BJ)'s unscaled harmonic vibrations. The entropy of modes under about 100 cm⁻¹ is damped by Grimme's formula. Only one conformer counts, so entropies and free energies of floppy molecules are rough. All the methods share these terms, and the spin–orbit shift.", "charges_and_bond_orders": "Intrinsic charges and spin populations come from the DFT code's own form of intrinsic atomic orbitals, and bond orders are Wiberg–Mayer indices in similar orbitals.", "spin_orbit_coupling": "Its shift is that of self-consistent two-component PBE0, in a triple-zeta basis with spin–orbit core potentials on heavy atoms. A light degenerate radical has its first-order lowering instead, and a free F, Cl or Br atom has its hydride's shift plus that lowering (an atom's from the DFT code's built-in PBE atom)."}, "check_against_measurements": "This reaction counts as unchecked, as the check had too few cases like it. On 36 measured main-group bond enthalpies (nearly all to H, halogens or alkyls, and none of them to Ga or In), ωB97M-V is off by a mean of 10 kJ/mol (3.1%), and passes the marks that were set beforehand.", "check_of_the_search": "Of 139 random reactions that were searched again, with 2.5 times the effort and other random starts, 0 of 263 species and 2 of 32 saddles came out over 4 kJ/mol lower. The largest fall in a barrier was 41 kJ/mol (13%). The reaction enthalpies moved by a mean of 0.1 kJ/mol (0.04%). That leaves out 1 whose repeat hadn't ended.", "products_less_reactants": {"enthalpy_at_298_K_kJ_per_mol": {"ωB97M-V": 362.8, "PBE0-D3(BJ)": 347.4, "r²SCAN-D4": 334.5, "ωB97M(2)": 371.3, "CCSD(T)": 371.0}, "agreement": "The 5 values agree on its sign. They span 37 kJ/mol, or 10% of ωB97M-V's.", "its_parts_kJ_per_mol": {"ωB97M-V electronic energy": 374.8, "spin–orbit shift": -0.3, "PBE0-D3(BJ) zero-point energy": -13.2, "heating to 298 K": 1.5}, "PBE0-D3(BJ)_entropy_at_298_K_J_per_mol_K": 194, "ωB97M-V_Gibbs_energy_at_1_bar_kJ_per_mol": {"298 K": 305, "500 K": 264, "700 K": 224}, "D3(BJ)_dispersion's_part_of_PBE0's_value_kJ_per_mol": 15.1}, "the_broken_bond_in_PBE0-D3(BJ)": {"ligand": "NSi2H6", "distances_Å": {"In–N": 2.094}, "bond_order": 0.74, "relaxed_force_constant_N_per_m": 207, "ligand's_intrinsic_charge_e": -0.48, "ligand's_Bader_charge_e": -0.64, "electronic_energy_to_part_the_unrelaxed_fragments_kJ_per_mol": 379, "their_relaxation_afterwards_kJ_per_mol": {"the rest": -11, "the ligand": -10}}, "ceilings_on_the_rate": {"method": "A rough ceiling, as no path was searched: the equilibrium constant, times the rate at which the two products would rejoin if every collision of hard spheres 5 Å across did so, and at most kT/h. A barrier to rejoining, a change of spin or the need to line up makes the real rate lower, perhaps by powers of ten. It's the forward rate alone, in the high-pressure limit, so a small molecule at a reactor's pressure can be far slower, and a surface far faster. The rates aren't checked against measurements, and an error of 10 kJ/mol changes one 8-fold at 300 °C. The methods share their entropies, whose error can be tenfold too, and isn't in the spread.", "200 °C": {"log10_of_the_rate_per_s": {"ωB97M-V": -20.0, "PBE0-D3(BJ)": -18.3, "r²SCAN-D4": -16.9, "ωB97M(2)": -21.0, "CCSD(T)": -20.9}, "spread_across_methods_in_powers_of_ten": 4.1, "in_ωB97M-V": {"set_by": "the products' parting", "ΔH_kJ_per_mol": 362, "log10_of_the_prefactor_of_exp(−ΔH/RT)_per_s": 19.9}}, "300 °C": {"log10_of_the_rate_per_s": {"ωB97M-V": -13.0, "PBE0-D3(BJ)": -11.6, "r²SCAN-D4": -10.5, "ωB97M(2)": -13.8, "CCSD(T)": -13.8}, "spread_across_methods_in_powers_of_ten": 3.4, "in_ωB97M-V": {"set_by": "the products' parting", "ΔH_kJ_per_mol": 361, "log10_of_the_prefactor_of_exp(−ΔH/RT)_per_s": 19.8}}, "400 °C": {"log10_of_the_rate_per_s": {"ωB97M-V": -8.1, "PBE0-D3(BJ)": -6.9, "r²SCAN-D4": -6.0, "ωB97M(2)": -8.8, "CCSD(T)": -8.8}, "spread_across_methods_in_powers_of_ten": 2.9, "in_ωB97M-V": {"set_by": "the products' parting", "ΔH_kJ_per_mol": 360, "log10_of_the_prefactor_of_exp(−ΔH/RT)_per_s": 19.7}}}, "species": [{"species": "InMe2(NSi2H6)", "name": "(disilylamido)dimethylindium", "formula": "C2H12InNSi2", "spin": "singlet", "starts_relaxed": {"by the learned potential": 24, "by DFT, until clearly higher": 1}, "in_PBE0-D3(BJ)": {"bonds_to_the_centre": [{"ligand": "Me", "count": 2, "distances_Å": {"In–C": 2.14}, "bond_order": 0.88, "relaxed_force_constant_N_per_m": 198, "ligand's_intrinsic_charge_e": -0.28}, {"ligand": "NSi2H6", "count": 1, "distances_Å": {"In–N": 2.094}, "bond_order": 0.74, "relaxed_force_constant_N_per_m": 207, "ligand's_intrinsic_charge_e": -0.48}], "angles_degrees": {"C–In–C": [137], "C–In–N": [111]}, "centre's_charge_e": {"intrinsic": 1.04, "Bader": 1.34}, "dipole_moment_D": 2.9, "highest_filled_level_eV": -7.08, "orbital_gap_eV": 5.97, "zero_point_energy_kJ_per_mol": 333.2, "entropy_at_298_K_J_per_mol_K": 471, "strongest_harmonic_infrared_bands_[cm⁻¹,km/mol]": [[944, 421], [967, 460], [2165, 317], [2177, 237], [2208, 242]], "atoms_Å": "In 0.000 0.000 0.000; C -1.399 1.489 0.638; H -2.142 1.077 1.319; H -0.864 2.299 1.135; H -1.902 1.903 -0.236; C 0.306 -2.099 0.288; H -0.378 -2.507 1.029; H 1.334 -2.270 0.610; H 0.159 -2.617 -0.660; Si 2.695 -0.217 -1.839; N 1.470 0.825 -1.242; Si 1.396 2.509 -1.562; H 2.107 -1.426 -2.484; H 3.546 0.480 -2.842; H 3.589 -0.724 -0.755; H 0.072 2.898 -2.127; H 1.570 3.325 -0.324; H 2.453 2.914 -2.528"}}, {"species": "InMe2", "name": "dimethylindium", "formula": "C2H6In", "spin": "doublet", "⟨S²⟩_in_ωB97M-V": 0.754, "starts_relaxed": {"by the learned potential": 16, "by DFT, until clearly higher": 1}, "in_PBE0-D3(BJ)": {"bonds_to_the_centre": [{"ligand": "Me", "count": 2, "distances_Å": {"In–C": 2.196}, "bond_order": 0.87, "relaxed_force_constant_N_per_m": 154, "ligand's_intrinsic_charge_e": -0.31}], "angles_degrees": {"C–In–C": [118]}, "centre's_charge_e": {"intrinsic": 0.63, "Bader": 0.77}, "centre's_intrinsic_spin_population": 0.71, "dipole_moment_D": 0.25, "highest_filled_level_eV": -4.88, "orbital_gap_eV": 2.68, "zero_point_energy_kJ_per_mol": 181.3, "entropy_at_298_K_J_per_mol_K": 340, "strongest_harmonic_infrared_bands_[cm⁻¹,km/mol]": [[467, 48], [718, 47], [3043, 39], [3134, 24], [3164, 14]], "atoms_Å": "In 0.000 0.000 0.000; C 1.225 0.946 -1.559; H 1.843 1.720 -1.097; H 1.878 0.186 -1.992; H 0.613 1.384 -2.345; C 0.968 -0.555 1.892; H 0.259 -0.539 2.718; H 1.372 -1.564 1.794; H 1.788 0.138 2.093"}}, {"species": "NSi2H6", "name": "disilylaminyl radical", "formula": "H6NSi2", "smiles": "[SiH3][N][SiH3]", "spin": "doublet", "⟨S²⟩_in_ωB97M-V": 0.754}], "run_times": ["search over shapes, conformers and spins, with the learned potential OrbMol-v2, 3 runs (9 to 18 atoms): 14 to 94 s each on 4 vCPUs (AMD EPYC).", "PBE0-D3(BJ) relaxations and vibrations, in the DFT code (18 atoms): 241 s on 8 vCPUs (AMD EPYC).", "single points in four functionals, with PBE0's charges and bond orders, in the DFT code (18 atoms): 89 s on 8 vCPUs (AMD EPYC).", "PBE0-D3(BJ) relaxations and vibrations, in the DFT code, 2 runs (9 atoms): 34 to 76 s each on 4 vCPUs (AMD EPYC).", "single points in four functionals, with PBE0's charges and bond orders, in the DFT code, 2 runs (9 atoms): 33 to 70 s each on 4 vCPUs (AMD EPYC).", "PBE0 single points without and with spin–orbit coupling, in the DFT code (18 atoms): 15 s on 8 vCPUs (AMD EPYC).", "CCSD(T) in a triple-zeta basis, and MP2 in a quadruple-zeta one, in the DFT code (18 atoms): 285 s on 16 vCPUs (AMD EPYC).", "PBE0 single points without and with spin–orbit coupling, in the DFT code, 2 runs (9 atoms): 22 to 111 s each on 4 vCPUs (AMD EPYC).", "CCSD(T) in a triple-zeta basis, and MP2 in a quadruple-zeta one, in the DFT code, 2 runs (9 atoms): 49 s each on 8 vCPUs (AMD EPYC).", "PBE0-D3(BJ) single points of the two unrelaxed fragments, in the DFT code (9 atoms): 10 s on 4 vCPUs (AMD EPYC)."]}